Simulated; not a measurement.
{"formula": "BaCaZnP2", "space_group": "Cmc2_1", "property": "point defect", "of": {"defect": "C on P's site", "site": ["P", "4a", 0, 0.1563, 0.5543]}, "method": {"name": "HSE06 supercell at one k-point, with the atoms held where r²SCAN+rVV10 left them after a search in PBEsol, and corrected for its size", "program": "VASP 6.6.1, with our DFT code for the band gap and the permittivities, and pydefect 0.10.1 for the correction"}, "notes": ["Charges from +1 to −1 were calculated, in a supercell of 50 atoms whose images lie 10.9 Å apart. There, at one mean-value k-point, away from Γ, VASP relaxed eleven defect structures with PBEsol, and then, with r²SCAN+rVV10, the best at each charge that the defect held. A relaxation stops, often at its first step in the second functional, once it is predicted to gain under 4 meV more in the first or 8 meV in the second, and that gain is counted. One that runs out of steps may have up to 50 meV left. The size correction (after Kumagai and Oba) uses a static permittivity of 15.6 to 18.4 by axis. Of two sites it is on the one that is lowest at a charge of −1, by 0.28 eV in PBEsol. Its other charges were started only there, and on another site its levels may differ.", "Only the nearest neighbours are listed, so longer bonds may be left out."], "caution": "The crystal's structure or ground state is in some doubt; see the notes after the results.", "values": {"host_band_gap_eV": 1.19, "stable_charges": [0, -1], "transition_levels": [{"charges": "0/-1", "above_valence_band_eV": 0.5, "below_conduction_band_eV": 0.7}]}, "structure": {"cell": {"a": 4.205, "b": 16.826, "c": 6.932}, "sites": [["Ba", "4a", 0, 0.2021, 0], ["Ca", "4a", 0, 0.0251, 0.2988], ["Zn", "4a", 0, 0.4114, 0.1404], ["P", "4a", 0, 0.1563, 0.5543], ["P", "4a", 0, 0.446, 0.5078]], "relaxed_in": "r²SCAN+rVV10", "starting_structure": "a calculated one from the Open Quantum Materials Database"}, "ground_state": {"method": "r²SCAN+rVV10", "program": "our DFT code", "energy_above_hull_meV_per_atom": 0, "magnetic_order": "none"}, "notes_on_the_results": {"notes": ["VASP then ran HSE06 on four of the defect's structures and on the perfect cell, with the atoms held. Those are the states that were stable in r²SCAN or might become so, and the hybrid hasn't tested any other charge. The valence-band top is the perfect cell's highest level, moved by r²SCAN's step from its k-point to the true top, and the gap of 1.2 eV is HSE06's by our DFT code.", "As the Fermi level rises through the gap, the defect's charge goes from 0 to −1. (0/−1) lies 0.50 eV above the valence-band top and 0.70 eV below the conduction-band bottom. No positive state was found to be stable in the gap (though the crossing (+1/0) lies only 0.11 eV inside the valence band).", "Counting from the valence-band top, the study from r²SCAN+rVV10's energies, in the same gap, has (0/−1) at 0.51 eV.", "At a charge of −1, it has 2 Zn at 2.13 Å, 2 Ca at 2.62 to 3.47 Å and 3 Ba at 2.94 to 3.02 Å, where P had 2 Zn at 2.46 Å, 2 Ca at 2.83 to 3.49 Å and 3 Ba at 3.19 Å. At a charge of 0, with one unpaired electron and 68% of the atoms' spin on one C, it has 2 Zn at 2.13 Å, 2 Ca at 2.69 to 3.30 Å and 3 Ba at 2.90 to 3.23 Å, where P had 2 Zn at 2.46 Å, 2 Ca at 2.83 to 3.49 Å and 3 Ba at 3.19 Å, and lies 0.3 Å off the site.", "The remaining notes are on the crystal's structure and ground state.", "At its size, the gap in r²SCAN+rVV10 is typically 20 to 40% too narrow, by our tests, and can be under half the real one."], "on_the_method": {"known_error": "Only two deep acceptors' levels were checked, which were 0.06 and 0.13 eV deeper than measured."}}, "run_times": {"this_property": ["Our DFT code, r²SCAN single point, 2 runs (10 atoms): 11 s (48 k-points) and 21 s (162 k-points) on 4 vCPUs (AMD EPYC).", "Our DFT code, r²SCAN single point with band energies (10 atoms, 135 k-points, bands at 99 k-points): 15 s on 16 vCPUs (AMD EPYC).", "Our DFT code, r²SCAN single point with band energies (10 atoms, 135 k-points, bands at 8 k-points): 18 s on 4 vCPUs (AMD EPYC).", "Our DFT code, HSE06 single point (10 atoms, 80 k-points): 99 s on 16 vCPUs (AMD EPYC).", "Our DFT code, r²SCAN single point with band energies (10 atoms, 135 k-points, bands at 4 k-points): 17 s on 4 vCPUs (AMD EPYC).", "Our DFT code, r²SCAN DFPT Γ-point phonons, permittivity and Born charges with their ground state (10 atoms, 135 k-points, further k-points of its own for the field's response): 72 s on 16 vCPUs (AMD EPYC).", "pydefect, finite-size charge corrections, 16 runs: 1 to 4 s each on 4 vCPUs, summing to 37 s.", "Its runs, timed or not, include those on the perfect crystal, and the semilocal search for the defect's structures."]}}